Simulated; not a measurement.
{"film": "amorphous In–Ga oxide (In:Ga = 3:1)", "defect": "one added H", "method": "Plane-wave PAW DFT in VASP 6.6.1, with the potentials In_d, Ga_d_GW, Zn, O and H, at 450 eV, in a periodic amorphous cell of about 72 metal atoms, made self-consistent at the one k-point (¼, ¼, ¼). Each run begins with a rough one in PBEsol, which in a charged cell gives a BRMIX warning, as it starts from neutral atoms. Every run is a single point at a structure that r²SCAN relaxed in our DFT code, in a cell that a learned potential had quenched. A defect's structure is a minimum from a search about one site. It needn't be the lowest there, nor its charge the stable one. The cell has one defect for about 100 O, and a uniform background cancels any charge. Its O are matched to the perfect film's by the least movement, which also names any vacant site, and a distance from the defect is from the nearest of that site and its H. r²SCAN and LAK are meta-GGAs, and HSE06 is a screened hybrid. A shift is a core electron's binding energy, as XPS sees it, less its element's mean in the perfect cell. An initial-state shift has no hole, and is that of the depth of r²SCAN's 1s level, for the metals too. A shift with the hole comes from the cost in total energy of taking an electron from one atom's O 1s, In 3d, Ga 2p or Zn 2p shell and out of the cell, while the valence electrons relax, without spin, and the atoms and the other core electrons are held. That cost less the 1s level's depth is set against its mean over eight O, or two atoms of that metal, drawn at random from the perfect cell, and the difference is added to the initial-state shift. A defect's cell is aligned with the perfect one on the levels of the half of the atoms that lie furthest from the defect. The atoms described are any hydroxyl's O, the nearest metal to any H on metal and, where electrons are trapped, the nearby metal or pair of metals whose spheres gain most s electrons in r²SCAN. Beside an H, those must also match the metals that hold the electrons in our DFT code. If that leaves no O or no metal, the most changed one is added, which is that within 4 Å whose 1s level the defect moves most, up or down. In, Ga and Zn count as bonded to O within 2.65, 2.35 and 2.5 Å, and to H within 2.45, 2.2 and 2.25, and H to O within 1.3.", "film's_making": "The film is modelled by 8 cubic, periodic and stoichiometric cells of 180 atoms, with no surface and no hydrogen of their own. A learned potential cooled each from a melt, at 10 K/ps from 1,900 to 700 K, at no pressure. r²SCAN relaxed the cells to zero pressure, though a cube keeps a shear stress of about 1 GPa, and aged them: it put a vacancy (neutral, and +2) or a proton at each O, or a hydride beside each metal atom, relaxed, undid that and relaxed again, and kept any form that was over 0.04 eV lower with no O–O or metal–metal bond. A wider search can still find lower ones. A sputtered or ALD film isn't made so, and its structure may differ.", "known_errors": "An initial-state shift can have the wrong sign beside a defect: in our first 450 or so defects, r²SCAN's hole added 0.4 to 1.0 eV at a hydroxyl, and took 0.3 to 1.0 eV from a metal with trapped electrons, 0.2 ± 0.1 from a hydride's metal and 0.1 ± 0.2 from an O beside a vacancy. Beside a charged defect that was alone, with no free carriers, the shifts would be roughly 0.2 eV higher for each positive charge and lower for each negative one, which can be 100% of them, and that isn't added. The few drawn atoms leave the zero of the shifts with a hole unsure by about 0.04 eV, or 8% of a shift of 0.5 eV. In five defects' cells, a cutoff of 600 eV or four k-points moved r²SCAN's shifts by at most 0.01 eV, or 2% of their mean size. Between gases, such shifts were within about 5% of those of PySCF with all electrons, though each metal had only two or three gases. No larger cell was tried, and no second code has repeated a film.", "lab_check": "Against hydroxyls' measured O 1s shifts in eight crystalline hydroxides and oxyhydroxides, r²SCAN's were 14% (0.16 eV) off on average, mostly too small, which passes our bar of 25%. LAK's and HSE06's were 12% off. In amorphous InGaZnO₄, ZnGa₂O₄ and ZnAl₂O₄, seven separations of O 1s from a metal's line, less the same in that metal's own oxide, were 92% (0.23 eV) off in r²SCAN, which misses that bar, though the sources themselves scatter by 0.1 to 0.3 eV. The shifts of metal–metal bonds in GaSe and InSe had the right sign and were 33% too small, but are too few for a test. No shift at a vacancy or a hydride was checked.", "series": "XPS shifts: added H atoms in amorphous In–Ga oxide (In:Ga = 3:1)", "cell": {"name": "cell 5, site 174", "atoms_with_no_defect": "In54 Ga18 O108", "side_Å": 13.21, "film's_density_g/cm³": 6.51}, "charge": "+1", "hydrogen_is": "a hydroxyl", "atoms_within_4_Å_of_the_defect_or_described_below,_by_their_numbers_in_this_cell,_xyz_in_Å": "H 180: 0.00 0.00 0.00; O 129: -0.61 -0.60 -0.47; Ga 61: -1.60 -1.61 0.86; O 105: 2.21 0.15 -1.03; In 27: 0.86 -1.14 -2.22; In 48: -1.80 0.79 -1.84; O 119: 0.21 1.55 2.23; O 115: -0.11 0.59 -2.95; O 99: -2.47 -0.26 1.76; O 176: 0.26 2.99 -0.55; O 103: -2.44 1.84 -0.16; O 174: -0.38 -2.77 1.52; In 13: -1.06 3.04 1.10; O 91: 2.05 -2.48 -1.13; In 43: 3.37 -1.22 0.06; O 72: 2.20 -2.44 1.68; In 9: -1.32 0.72 3.42; Ga 65: 0.87 -2.18 2.97; Ga 56: -3.74 0.88 0.92; O 95: -2.93 -2.70 0.21", "atoms": [{"line": "O 1s of atom 129", "is": "a hydroxyl's O", "neighbours_(and_how_many_O_each_metal_has)": "Ga at 1.94 Å (4 O), In at 2.29 Å (5 O), In at 2.35 Å (6 O); H at 0.978 Å", "from_the_defect_Å": 0.98, "in_the_perfect_film": "Ga at 1.81 Å (4 O), In at 2.09 Å (5 O), In at 2.13 Å (6 O)", "moved_from_there_Å": 0.34, "initial-state_shift_in_r²SCAN_eV": 1.95, "of_which_the_change_from_the_perfect_film_eV": 2.19, "shift_with_the_hole_eV": {"r²SCAN": 2.82, "LAK": 2.96, "HSE06": 2.85}}, {"line": "Ga 2p of atom 61", "is": "the most changed metal within 4 Å", "neighbours": "O at 1.80, 1.84, 1.84 and 1.94 Å; nearest metal Ga at 3.29 Å", "from_the_defect_Å": 2.43, "in_the_perfect_film": "O at 1.81, 1.83, 1.88 and 1.88 Å; nearest metal Ga at 3.28 Å", "moved_from_there_Å": 0.14, "initial-state_shift_in_r²SCAN_eV": 0.65, "of_which_the_change_from_the_perfect_film_eV": 0.68, "shift_with_the_hole_eV": {"r²SCAN": 0.72, "LAK": 0.71, "HSE06": 0.75}}], "other_atoms_within_4_Å": {"columns": "the atom (and its neighbours), its distance from the defect in Å, its initial-state shift in r²SCAN, and the change in that from the perfect film, in eV", "rows": ["O 105 (In3) 2.44 -0.16 0.28", "In 27 (6 O) 2.63 0.05 0.47", "In 48 (5 O) 2.69 0.55 0.52", "O 119 (In2Ga) 2.72 0.17 0.12", "O 115 (In2Ga) 3.01 0.36 0.40", "O 99 (InGa2) 3.04 0.64 0.21", "O 176 (In3) 3.05 -0.27 0.09", "O 103 (In3Ga) 3.06 0.91 0.17", "O 174 (In2Ga2) 3.18 0.26 0.15", "In 13 (6 O) 3.40 0.10 0.06", "O 91 (In3Ga) 3.41 0.07 0.14", "In 43 (6 O) 3.58 -0.08 0.08", "O 72 (In3Ga) 3.69 0.03 0.03", "In 9 (6 O) 3.74 0.02 0.03", "Ga 65 (5 O) 3.78 0.23 0.02", "Ga 56 (4 O) 3.95 0.30 0.10", "O 95 (In3Ga) 3.99 0.76 0.21"]}, "initial-state_shifts_in_r²SCAN_of_the_cell's_107_O_other_than_a_hydroxyl's": {"mean_change_from_the_perfect_film_of_the_10_within_4_Å_eV": 0.18, "greatest_eV": {"here": 1.0, "at_the_same_sites_in_the_perfect_film": 0.95}, "number_over_+0.8_eV": {"here": 2, "at_the_same_sites_in_the_perfect_film": 1}}, "rough_addition_to_the_shifts_beside_the_defect_if_it_were_alone,_with_no_background_or_free_carriers,_as_a_point_charge_in_the_film's_calculated_static_permittivity_eV": 0.17, "mean_seconds_for_one_hole_on_16_vCPUs,_with_the_last_two_starting_from_r²SCAN's_orbitals": {"the start in PBEsol": 266, "r²SCAN": 433, "LAK": 588, "HSE06": 2462}, "run_times": ["r²SCAN ground state, with core levels and field gradients, in VASP, 2 runs (180 to 181 atoms): 562 to 739 s each on 16 vCPUs (AMD EPYC, Intel Xeon).", "single points with a core hole in r²SCAN, then LAK, then HSE06, in VASP, 2 runs (181 atoms): 3,693 to 3,806 s each on 16 vCPUs (AMD EPYC, Intel Xeon).", "LAK ground state, with core levels and field gradients, in VASP (181 atoms): 1,092 s on 16 vCPUs (AMD EPYC).", "HSE06 ground state, with core levels and field gradients, in VASP (181 atoms): 2,522 s on 16 vCPUs (Intel Xeon)."]}